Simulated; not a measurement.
{"formula": "K2LiPdF6", "space_group": "I4/mmm", "property": "band gap", "method": {"name": "HSE06, without phonons or spin–orbit coupling", "program": "dft", "known_error": "In our one test on a magnet of a 4d or 5d metal HSE06's gap was about 2 eV wider than the measured one, and in 44 magnetic insulators of 3d metals it missed by 0.7 eV on average."}, "notes": ["Whether the gap is direct is judged in the zone of the magnetic cell, which is twice as large as the crystal's primitive cell and folds its bands.", "Excitations within a partly filled d shell can absorb light far below this gap.", "The remaining notes are on the crystal's structure and ground state.", "r²SCAN can choose the wrong magnetic order, or give one to a crystal that really has none."], "caution": "The crystal's structure or ground state is in some doubt; see the notes after the results.", "values": {"band_gap_eV": 2.69, "gap_type": "direct", "least_direct_gap_eV": 2.69, "sizes_of_the_largest_moments_within_atomic_spheres_μB": {"Pd": 0.62, "F": 0.12}}, "structure": {"cell": {"a": 5.669, "c": 8.27}, "sites": [["K", "4d", 0, 0.5, 0.25], ["Li", "2a", 0, 0, 0], ["Pd", "2b", 0, 0, 0.5], ["F", "4e", 0, 0, 0.2376], ["F", "8h", 0.2555, 0.2555, 0]], "relaxed_in": "r²SCAN", "starting_structure": "a calculated one from the Materials Project"}, "ground_state": {"method": "r²SCAN", "program": "dft", "energy_above_hull_meV_per_atom": 4, "band_gap_eV": 0.96, "magnetic_order": "antiferromagnetic"}, "notes_on_the_results": {"notes": ["The remaining notes are on the crystal's structure and ground state.", "Learned potentials relaxed some other structures of this formula and put them higher, and DFT didn't calculate them, so one may still be lower."]}, "run_times": {"this_property": ["HSE06 single point (20 atoms, 32 k-points, spin-polarised): 21 s on 16 vCPUs (Intel Xeon)."]}}